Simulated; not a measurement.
{"material": "amorphous C₅₆Si₂₆H₁₈ at 2.434 g/cm³", "family": "covalent amorphous films", "design": {"base": "C", "second": "H", "second_percent": 18, "third": "Si", "third_percent": 26, "fourth": null, "fourth_percent": 0, "packing": 94}, "nominal_atomic_percent": {"C": 56.0, "H": 18.0, "Si": 26.0}, "method": "One cell of this glass, which learned potentials quenched from the melt and DFT then relaxed. One cell's values scatter about the glass's. Springs hindered gas molecules from forming while it was hot, and where there is Si they also hinder any O from bonding to C or H. The density is an input. So fast a quench leaves far more dangling bonds than a real film has, and the composition may really crystallise or unmix. VASP then calculated the cells in r²SCAN+rVV10 at one k-point, without spin. A cell counts as relaxed if no force is over 0.15 eV/Å. A learned potential proposes how the ions follow a strain or a field, and directions in which it slides are pinned. That can leave one cell's modulus a fifth too high. The moduli are Voigt's averages, an upper bound. Neighbours are counted within 0.4 Å of the sum of their covalent radii but not across four-membered rings, and their means are over the atoms other than hydrogen. The mean bond length averages each kind of bond's median, and leaves out bonds to hydrogen. The formation energy is from the elements' crystals and molecules, whose runs had their own cutoff and k-meshes, with no correction. The electrons' responses are plain r²SCAN's. The spectrum is of independent electrons on a finer mesh, with the empty bands raised by HSE06's shift. The index is at 633 nm, from ε∞ in a finite field, with that spectrum's dispersion. A defect's absorption can pull a cell's index below √ε∞.", "check_against_measurements": {"summary": "Against measurements on deposited films, at their measured densities, this method's mean error, and its root-mean-square error in a change, were: Young's modulus 15% high and 31% (9 cases, and 4 with no value); index 31% high and 76% (10 cases, and 7 with no value); dielectric constant κ 4% low and 23% (13 cases, and 1 with no value). Over amorphous materials of all sorts, they were 1% high and 2% for 50 bond lengths, and 1% high and 13% for 53 coordination numbers. The index did no better than predicting no change. No formation energy or thermal conductivity was compared.", "properties": {"Young's modulus": {"bar": "missed, with an error in a change of 31%, against a bar of 22% and 143% for predicting no change", "least_change_taken_as_resolved": "37%"}, "dielectric constant κ": {"bar": "missed, with an error in a change of 23%, against a bar of 15% and 40% for predicting no change", "least_change_taken_as_resolved": "27%"}, "mean bond length": {"bar": "missed, with an error in a change of 2.7% among films, against a bar of 2% and 22% for predicting no change", "least_change_taken_as_resolved": "4%"}, "mean coordination number": {"bar": "missed, with an error in a change of 13% (15% among films), against a bar of 10% and 69% for predicting no change", "least_change_taken_as_resolved": "17%"}}, "failed": {"refractive index": "an error in a change of 76%, against a bar of 3.5% and 18% for predicting no change"}}, "atoms_in_the_cell": {"C": 62, "H": 20, "Si": 29}, "density_g_per_cm3": 2.434, "youngs_modulus_gpa": 201.841, "mean_coordination": 3.648, "mean_bond_length_angstrom": 1.782, "formation_energy_ev_per_atom": 0.323, "pressure_gpa": 2.754, "bulk_modulus_gpa": 133.603, "shear_modulus_gpa": 80.852, "hse06_gap_between_levels_at_gamma_ev": 0.566, "failures": ["It gave no response to a field. Its gap in r²SCAN is under 0.25 eV, which is too narrow for a finite field."], "structure_from_the_learned_potential": {"cubic_cell_side_angstrom": 10.252, "positions_angstrom": {"C": [[9.983, 3.113, 6.08], [8.606, 3.993, 2.16], [5.589, 5.573, 7.163], [8.769, 0.981, 6.304], [1.297, 5.06, 2.008], [3.574, 7.979, 8.728], [6.788, 4.948, 5.142], [1.459, 6.409, 4.851], [6.121, 9.478, 7.952], [3.202, 1.293, 4.474], [7.413, 6.146, 8.839], [8.296, 5.097, 8.741], [3.842, 7.016, 4.499], [8.552, 4.232, 9.87], [1.343, 9.593, 2.725], [0.057, 10.207, 2.011], [2.304, 1.353, 6.759], [2.669, 6.055, 3.982], [1.42, 7.888, 0.333], [0.858, 3.976, 5.676], [6.509, 7.538, 2.395], [8.926, 2.52, 2.17], [5.77, 7.835, 1.281], [1.75, 2.918, 9.426], [8.454, 4.787, 0.955], [8.983, 4.835, 7.541], [7.034, 6.29, 4.622], [6.241, 7.597, 0.013], [8.717, 2.892, 9.514], [7.298, 0.578, 0.305], [2.513, 5.267, 6.804], [7.278, 6.675, 10.136], [9.161, 8.776, 4.342], [5.087, 4.971, 2.55], [8.319, 1.318, 7.602], [4.322, 8.036, 1.52], [8.211, 4.606, 3.353], [2.024, 3.297, 5.524], [1.184, 5.449, 6.05], [0.045, 0.342, 0.473], [0.618, 1.228, 4.762], [2.938, 0.12, 9.969], [3.605, 4.967, 0.217], [6.471, 6.654, 7.747], [1.898, 2.103, 1.861], [7.961, 6.122, 1.009], [3.118, 8.214, 4.944], [9.243, 3.536, 7.218], [3.163, 3.929, 6.278], [1.717, 7.909, 5.272], [7.541, 4.012, 4.469], [5.272, 3.609, 1.965], [4.571, 3.812, 5.666], [8.776, 2.546, 8.136], [2.039, 1.831, 5.314], [2.774, 0.086, 6.835], [7.817, 6.896, 2.25], [5.458, 2.446, 2.657], [5.661, 4.745, 6.067], [9.832, 1.772, 5.701], [2.235, 6.2, 2.518], [8.054, 6.052, 3.483]], "H": [[4.742, 5.38, 7.815], [0.857, 4.527, 2.855], [4.923, 4.892, 3.621], [3.181, 5.31, 9.531], [1.366, 6.915, 10.094], [4.183, 6.489, 5.41], [8.205, 2.046, 2.856], [6.073, 5.416, 2.428], [2.959, 5.019, 4.143], [5.419, 9.842, 7.192], [7.503, 9.761, 0.45], [1.525, 8.035, 6.351], [0.789, 3.215, 8.993], [10.068, 9.136, 6.881], [0.447, 5.486, 1.468], [3.14, 6.142, 6.708], [2.309, 5.16, 7.874], [0.583, 6.322, 4.198], [3.111, 7.019, 8.528], [7.51, 2.955, 4.681]], "Si": [[8.01, 9.767, 5.391], [3.155, 8.565, 0.207], [2.767, 0.707, 2.77], [0.446, 9.125, 9.573], [8.766, 7.048, 4.971], [7.32, 8.298, 7.089], [8.829, 1.556, 0.522], [3.858, 6.123, 1.661], [9.472, 8.213, 7.899], [5.829, 9.775, 4.577], [4.832, 3.592, 0.158], [2.497, 9.472, 8.35], [3.695, 9.888, 5.327], [9.299, 8.495, 2.521], [0.275, 1.702, 2.835], [2.944, 2.692, 7.896], [0.681, 9.46, 4.503], [5.719, 7.499, 4.063], [1.616, 1.318, 0.188], [5.283, 2.548, 8.394], [4.604, 9.608, 2.536], [2.192, 3.77, 0.874], [9.886, 6.221, 6.793], [5.816, 0.95, 1.486], [4.363, 1.253, 10.053], [5.399, 7.956, 8.691], [6.846, 0.732, 8.687], [1.225, 7.775, 2.138], [4.732, 2.404, 4.444]]}}, "structure_relaxed_by_dft": {"cubic_cell_side_angstrom": 10.252, "positions_angstrom": {"C": [[9.961, 3.107, 6.075], [8.622, 4.0, 2.177], [5.569, 5.581, 7.159], [8.762, 0.96, 6.314], [1.275, 5.076, 2.009], [3.578, 7.985, 8.723], [6.793, 4.955, 5.149], [1.46, 6.404, 4.857], [6.122, 9.482, 7.944], [3.171, 1.312, 4.458], [7.398, 6.144, 8.85], [8.283, 5.088, 8.75], [3.843, 6.997, 4.494], [8.56, 4.236, 9.878], [1.341, 9.582, 2.716], [0.037, 10.157, 1.992], [2.327, 1.368, 6.751], [2.67, 6.038, 3.992], [1.432, 7.878, 0.328], [0.837, 3.982, 5.666], [6.527, 7.586, 2.401], [8.93, 2.51, 2.188], [5.792, 7.872, 1.289], [1.745, 2.928, 9.429], [8.464, 4.803, 0.963], [8.976, 4.825, 7.559], [7.056, 6.309, 4.638], [6.262, 7.64, 0.017], [8.742, 2.89, 9.527], [7.282, 0.587, 0.333], [2.489, 5.272, 6.834], [7.273, 6.674, 10.138], [9.164, 8.771, 4.334], [5.13, 4.991, 2.506], [8.346, 1.288, 7.629], [4.327, 8.029, 1.533], [8.222, 4.614, 3.355], [2.005, 3.307, 5.511], [1.177, 5.455, 6.064], [0.04, 0.319, 0.445], [0.61, 1.223, 4.768], [2.954, 0.138, 9.97], [3.587, 4.943, 0.234], [6.462, 6.657, 7.745], [1.867, 2.109, 1.862], [7.979, 6.133, 1.01], [3.135, 8.196, 4.94], [9.245, 3.517, 7.234], [3.144, 3.919, 6.307], [1.73, 7.919, 5.256], [7.548, 4.019, 4.476], [5.32, 3.615, 1.964], [4.549, 3.827, 5.653], [8.807, 2.526, 8.153], [2.01, 1.838, 5.304], [2.793, 0.103, 6.84], [7.865, 6.947, 2.255], [5.476, 2.461, 2.696], [5.643, 4.754, 6.054], [9.806, 1.766, 5.694], [2.227, 6.208, 2.53], [8.092, 6.076, 3.489]], "H": [[4.722, 5.383, 7.814], [0.788, 4.566, 2.847], [5.042, 4.959, 3.589], [3.166, 5.269, 9.537], [1.391, 6.9, 10.087], [4.235, 6.495, 5.41], [8.164, 2.023, 2.824], [6.086, 5.475, 2.273], [2.961, 4.998, 4.146], [5.441, 9.85, 7.163], [7.491, 9.765, 0.491], [1.554, 8.068, 6.336], [0.777, 3.216, 9.001], [10.073, 9.106, 6.842], [0.451, 5.511, 1.426], [3.122, 6.146, 6.736], [2.27, 5.177, 7.905], [0.585, 6.323, 4.201], [3.123, 7.014, 8.553], [7.515, 2.956, 4.678]], "Si": [[8.007, 9.748, 5.391], [3.166, 8.565, 0.207], [2.728, 0.711, 2.762], [0.462, 9.104, 9.561], [8.784, 7.046, 4.975], [7.324, 8.275, 7.106], [8.833, 1.546, 0.533], [3.856, 6.128, 1.652], [9.478, 8.214, 7.892], [5.825, 9.698, 4.602], [4.832, 3.565, 0.148], [2.514, 9.491, 8.366], [3.701, 9.919, 5.311], [9.285, 8.435, 2.504], [0.244, 1.665, 2.837], [2.938, 2.698, 7.92], [0.67, 9.46, 4.489], [5.719, 7.451, 4.041], [1.6, 1.315, 0.188], [5.332, 2.533, 8.349], [4.567, 9.604, 2.561], [2.16, 3.772, 0.895], [9.872, 6.207, 6.819], [5.818, 0.953, 1.521], [4.367, 1.288, 10.067], [5.403, 7.976, 8.706], [6.85, 0.728, 8.696], [1.213, 7.772, 2.131], [4.695, 2.458, 4.435]]}}, "run_times": ["melt and quenches on learned NEPs in LAMMPS, and an anneal on PET-MAD-S 1.6, 6 runs (111 to 112 atoms): 5,021 to 5,201 s each on 4 vCPUs (AMD EPYC).", "r²SCAN+rVV10 relaxation in VASP, 6 runs (111 to 112 atoms): 362 to 1,076 s each on 16 vCPUs (AMD EPYC, Intel Xeon).", "r²SCAN response to a field in VASP, with no result, 2 runs: 37 to 61 s each on 16 vCPUs (AMD EPYC, Intel Xeon).", "r²SCAN+rVV10 elastic constants in VASP, 6 runs (111 to 112 atoms): 378 to 847 s each on 16 vCPUs (AMD EPYC, Intel Xeon).", "HSE06 levels in VASP, 4 runs (111 to 112 atoms): 63 to 601 s each on 16 vCPUs (AMD EPYC).", "r²SCAN optical spectrum in VASP, 4 runs (111 to 112 atoms): 245 to 519 s each on 16 vCPUs (AMD EPYC, Intel Xeon).", "r²SCAN response to a field in VASP, 2 runs (111 to 112 atoms): 1,367 to 1,619 s each on 16 vCPUs (AMD EPYC, Intel Xeon).", "r²SCAN+rVV10 force constants in VASP, 2 runs (111 to 112 atoms): 621 to 799 s each on 16 vCPUs (AMD EPYC)."]}